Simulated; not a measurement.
{"material": "amorphous C₅₆Si₄₄ at 2.352 g/cm³", "family": "covalent amorphous films", "design": {"base": "Si", "second": "C", "second_percent": 56, "third": null, "third_percent": 0, "fourth": null, "fourth_percent": 0, "packing": 89}, "nominal_atomic_percent": {"C": 56.0, "Si": 44.0}, "method": "One cell of this glass, which learned potentials quenched from the melt and DFT then relaxed. One cell's values scatter about the glass's. Springs hindered gas molecules from forming while it was hot, and where there is Si they also hinder any O from bonding to C or H. The density is an input. So fast a quench leaves far more dangling bonds than a real film has, and the composition may really crystallise or unmix. VASP then calculated the cells in r²SCAN+rVV10 at one k-point, without spin. A cell counts as relaxed if no force is over 0.15 eV/Å. A learned potential proposes how the ions follow a strain or a field, and directions in which it slides are pinned. That can leave one cell's modulus a fifth too high. The moduli are Voigt's averages, an upper bound. Neighbours are counted within 0.4 Å of the sum of their covalent radii but not across four-membered rings, and their means are over the atoms other than hydrogen. The mean bond length averages each kind of bond's median, and leaves out bonds to hydrogen. The formation energy is from the elements' crystals and molecules, whose runs had their own cutoff and k-meshes, with no correction. The electrons' responses are plain r²SCAN's. The spectrum is of independent electrons on a finer mesh, with the empty bands raised by HSE06's shift. The index is at 633 nm, from ε∞ in a finite field, with that spectrum's dispersion. A defect's absorption can pull a cell's index below √ε∞.", "check_against_measurements": {"summary": "Against measurements on deposited films, at their measured densities, this method's mean error, and its root-mean-square error in a change, were: Young's modulus 15% high and 31% (9 cases, and 4 with no value); index 31% high and 76% (10 cases, and 7 with no value); dielectric constant κ 4% low and 23% (13 cases, and 1 with no value). Over amorphous materials of all sorts, they were 1% high and 2% for 50 bond lengths, and 1% high and 13% for 53 coordination numbers. The index did no better than predicting no change. No formation energy or thermal conductivity was compared.", "properties": {"Young's modulus": {"bar": "missed, with an error in a change of 31%, against a bar of 22% and 143% for predicting no change", "least_change_taken_as_resolved": "37%"}, "dielectric constant κ": {"bar": "missed, with an error in a change of 23%, against a bar of 15% and 40% for predicting no change", "least_change_taken_as_resolved": "27%"}, "mean bond length": {"bar": "missed, with an error in a change of 2.7% among films, against a bar of 2% and 22% for predicting no change", "least_change_taken_as_resolved": "4%"}, "mean coordination number": {"bar": "missed, with an error in a change of 13% (15% among films), against a bar of 10% and 69% for predicting no change", "least_change_taken_as_resolved": "17%"}}, "failed": {"refractive index": "an error in a change of 76%, against a bar of 3.5% and 18% for predicting no change"}}, "atoms_in_the_cell": {"C": 56, "Si": 44}, "density_g_per_cm3": 2.352, "youngs_modulus_gpa": 226.533, "mean_coordination": 3.7, "mean_bond_length_angstrom": 1.87, "formation_energy_ev_per_atom": 0.328, "pressure_gpa": -6.66, "bulk_modulus_gpa": 115.158, "shear_modulus_gpa": 96.632, "electronic_dielectric_constant": 8.116, "hse06_gap_between_levels_at_gamma_ev": 0.95, "failures": [], "structure_from_the_learned_potential": {"cubic_cell_side_angstrom": 11.045, "positions_angstrom": {"C": [[2.597, 3.021, 4.082], [3.44, 7.751, 9.299], [3.037, 10.468, 7.676], [11.041, 10.416, 9.576], [2.29, 2.359, 6.522], [3.484, 10.966, 8.866], [1.634, 4.954, 7.641], [5.57, 5.97, 1.506], [7.328, 6.06, 6.8], [3.779, 8.254, 3.213], [1.573, 3.102, 5.311], [2.561, 7.472, 0.589], [10.784, 7.601, 10.839], [4.298, 10.0, 0.687], [8.227, 2.279, 10.294], [3.224, 4.306, 1.312], [10.934, 6.811, 2.662], [3.667, 8.207, 5.904], [10.867, 0.506, 2.963], [3.77, 2.76, 6.549], [2.366, 1.317, 1.28], [8.891, 5.216, 0.776], [10.892, 0.256, 10.577], [10.905, 5.883, 5.727], [2.681, 11.005, 4.353], [10.818, 2.135, 8.292], [6.153, 4.445, 1.807], [4.611, 2.39, 7.617], [4.173, 5.542, 4.535], [0.969, 8.591, 4.687], [0.569, 10.814, 6.525], [8.543, 2.492, 2.699], [6.025, 2.537, 7.774], [6.804, 4.745, 9.587], [6.176, 2.956, 4.644], [0.87, 7.998, 7.792], [9.807, 5.743, 8.724], [0.284, 3.937, 2.436], [8.611, 5.132, 3.948], [9.092, 8.069, 4.576], [1.367, 9.547, 1.875], [2.418, 8.139, 10.282], [10.901, 2.853, 5.166], [0.467, 3.448, 1.037], [10.509, 2.975, 0.316], [6.0, 6.222, 7.082], [4.786, 1.641, 2.463], [2.486, 3.105, 9.586], [4.013, 6.382, 9.63], [8.618, 9.3, 4.139], [8.631, 3.675, 6.711], [6.291, 7.446, 4.427], [2.611, 5.744, 4.386], [7.937, 1.148, 3.068], [5.694, 10.542, 4.378], [5.027, 2.103, 10.696]], "Si": [[3.799, 6.0, 0.51], [6.154, 1.152, 3.658], [5.359, 5.498, 8.685], [8.276, 5.025, 8.122], [6.618, 2.708, 9.612], [3.106, 4.8, 8.787], [4.976, 6.888, 5.689], [2.888, 8.504, 7.566], [7.311, 3.867, 3.324], [2.127, 4.452, 2.966], [4.077, 9.695, 4.481], [10.757, 7.286, 4.375], [3.029, 1.462, 3.142], [4.304, 0.742, 0.887], [3.843, 9.606, 10.099], [1.367, 3.052, 8.1], [0.681, 7.782, 1.354], [2.556, 7.609, 4.473], [9.741, 4.464, 5.343], [1.538, 4.99, 5.754], [5.073, 6.803, 3.148], [9.865, 5.4, 2.418], [4.334, 3.599, 4.919], [9.997, 1.934, 9.985], [2.158, 3.043, 0.415], [0.169, 6.2, 7.618], [3.853, 1.839, 9.251], [0.639, 8.578, 9.607], [7.061, 5.316, 0.41], [3.135, 8.923, 1.624], [1.109, 10.184, 3.617], [10.474, 2.402, 3.358], [8.76, 3.139, 0.775], [9.863, 6.163, 10.456], [0.803, 0.167, 1.234], [0.559, 9.088, 6.377], [6.793, 9.214, 4.27], [7.876, 6.638, 4.946], [4.838, 3.209, 1.345], [10.731, 0.298, 7.946], [9.136, 10.903, 3.32], [2.221, 0.456, 6.199], [6.991, 2.951, 6.329], [9.849, 2.248, 6.704]]}}, "structure_relaxed_by_dft": {"cubic_cell_side_angstrom": 11.045, "positions_angstrom": {"C": [[2.594, 3.019, 4.064], [3.34, 7.587, 9.26], [2.998, 10.461, 7.654], [0.082, 10.351, 9.635], [2.254, 2.337, 6.502], [3.394, 10.995, 8.865], [1.639, 4.927, 7.631], [5.566, 5.977, 1.494], [7.335, 6.073, 6.809], [3.793, 8.261, 3.227], [1.559, 3.105, 5.287], [2.599, 7.456, 0.613], [10.828, 7.546, 10.838], [4.246, 10.025, 0.692], [8.217, 2.252, 10.302], [3.233, 4.302, 1.307], [10.892, 6.86, 2.652], [3.681, 8.21, 5.909], [10.89, 0.536, 2.956], [3.754, 2.766, 6.545], [2.389, 1.316, 1.265], [8.89, 5.205, 0.768], [10.922, 0.257, 10.609], [10.902, 5.887, 5.718], [2.682, 11.003, 4.34], [10.775, 2.036, 8.282], [6.168, 4.439, 1.798], [4.577, 2.386, 7.611], [4.185, 5.546, 4.524], [0.98, 8.602, 4.695], [0.487, 10.819, 6.485], [8.544, 2.515, 2.706], [6.003, 2.578, 7.78], [6.807, 4.734, 9.592], [6.157, 2.972, 4.629], [0.882, 7.988, 7.784], [9.815, 5.711, 8.723], [0.274, 3.969, 2.43], [8.591, 5.158, 3.939], [9.097, 8.092, 4.631], [1.37, 9.542, 1.87], [2.464, 8.123, 10.287], [10.936, 2.893, 5.15], [0.475, 3.456, 1.027], [10.506, 2.97, 0.317], [5.991, 6.208, 7.077], [4.795, 1.643, 2.467], [2.446, 3.082, 9.584], [4.033, 6.364, 9.629], [8.625, 9.314, 4.151], [8.624, 3.655, 6.681], [6.297, 7.459, 4.425], [2.614, 5.746, 4.384], [7.956, 1.165, 3.104], [5.691, 10.564, 4.427], [5.015, 2.112, 10.693]], "Si": [[3.803, 5.98, 0.53], [6.146, 1.178, 3.685], [5.342, 5.437, 8.661], [8.264, 5.029, 8.124], [6.606, 2.727, 9.62], [3.137, 4.722, 8.751], [4.988, 6.893, 5.685], [2.873, 8.486, 7.549], [7.301, 3.881, 3.317], [2.125, 4.452, 2.951], [4.082, 9.698, 4.498], [10.759, 7.304, 4.375], [3.035, 1.467, 3.138], [4.291, 0.78, 0.893], [3.618, 9.707, 10.167], [1.356, 3.033, 8.077], [0.706, 7.781, 1.364], [2.566, 7.609, 4.48], [9.708, 4.506, 5.314], [1.539, 4.99, 5.741], [5.075, 6.798, 3.153], [9.865, 5.41, 2.403], [4.327, 3.611, 4.91], [9.98, 1.907, 10.03], [2.152, 3.039, 0.423], [0.169, 6.176, 7.616], [3.826, 1.829, 9.247], [0.657, 8.536, 9.616], [7.061, 5.337, 0.407], [3.136, 8.912, 1.656], [1.123, 10.179, 3.608], [10.472, 2.448, 3.315], [8.759, 3.146, 0.774], [9.883, 6.115, 10.454], [0.819, 0.185, 1.259], [0.525, 9.069, 6.366], [6.802, 9.238, 4.303], [7.873, 6.657, 4.966], [4.831, 3.219, 1.355], [0.025, 0.257, 8.082], [9.169, 10.906, 3.315], [2.199, 0.452, 6.147], [6.938, 2.973, 6.323], [9.973, 2.397, 6.66]]}}, "run_times": ["melt and quenches on learned NEPs in LAMMPS, and an anneal on PET-MAD-S 1.6, 6 runs (100 atoms): 4,918 to 5,260 s each on 4 vCPUs (AMD EPYC).", "r²SCAN+rVV10 relaxation in VASP, 6 runs (100 atoms): 427 to 551 s each on 16 vCPUs (AMD EPYC, Intel Xeon).", "r²SCAN response to a field in VASP (100 atoms): 1,356 s on 16 vCPUs (AMD EPYC).", "r²SCAN response to a field in VASP (again, by damped steps, as the Born charges had missed their sum rule) (100 atoms): 6,770 s on 16 vCPUs (AMD EPYC).", "r²SCAN+rVV10 force constants in VASP (100 atoms): 863 s on 16 vCPUs (Intel Xeon).", "r²SCAN+rVV10 elastic constants in VASP, 6 runs (100 atoms): 741 to 1,163 s each on 16 vCPUs (AMD EPYC).", "HSE06 levels in VASP, 4 runs (100 atoms): 94 to 1,006 s each on 16 vCPUs (AMD EPYC, Intel Xeon).", "r²SCAN optical spectrum in VASP, 4 runs (100 atoms): 303 to 758 s each on 16 vCPUs (AMD EPYC, Intel Xeon).", "r²SCAN response to a field in VASP, with no result, 3 runs: 47 to 124 s each on 16 vCPUs (AMD EPYC, Intel Xeon)."]}